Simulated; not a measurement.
{"formula": "Mn2(SO3)(OH)2", "space_group": "Pnma", "property": "Bader charges", "method": {"name": "r²SCAN+U (U = 1.7 eV on Mn), with Bader's analysis of the density", "program": "our DFT code", "known_error": "In our tests on over 100 crystals, our DFT code's and VASP's mean charges of an element differed by 0.01 e in the median, and by about 0.3 e at most, in perchlorates, where our DFT code's match a calculation with all the electrons."}, "notes": ["Sites are numbered by element in the order of the structure's list, and are given only where an element's atoms differ by 0.05 e or more.", "A Bader charge is not an oxidation state: in a salt it's usually smaller, and in an alloy it also counts how the atoms share the space.", "Our own script averages the atoms' charges, and gives any maximum of the density on a bond between two like atoms of a non-metal or metalloid to those atoms.", "The remaining notes are on the crystal's structure and ground state.", "In our tests on oxides of divalent Mn or Ni, the gap in r²SCAN with a U was mostly too narrow, by up to 1.8 eV.", "r²SCAN+U can choose the wrong magnetic order, or give one to a crystal that really has none."], "values": {"mean_charges_e": {"Mn": 1.58, "H": 0.56, "S": 2.61, "O": -1.38}, "charges_of_unlike_sites_e": {"O1": -1.41, "O2": -1.42, "O3": -1.32}, "mean_basin_volumes_Å3": {"Mn": 10.5, "H": 2.4, "S": 10.9, "O": 14.5}}, "structure": {"cell": {"a": 7.38, "b": 10.351, "c": 5.729}, "sites": [["Mn", "8d", 0.0972, 0.0583, 0.2362], ["H", "8d", 0.1741, 0.6484, 1.0164], ["S", "4c", 0.3389, 0.25, 0.8933], ["O", "4c", 0.1868, 0.25, 0.079], ["O", "8d", 0.044, 0.6319, 0.4485], ["O", "8d", 0.1609, 0.5652, 0.9418]], "relaxed_in": "r²SCAN+U (U = 1.7 eV on Mn)", "starting_structure": "a measured one from the Crystallography Open Database"}, "ground_state": {"method": "r²SCAN+U", "program": "our DFT code", "energy_above_hull_meV_per_atom": 52, "magnetic_order": "antiferromagnetic"}, "run_times": {"this_property": ["Our DFT code, r²SCAN+U single point with Bader charges (40 atoms, 90 k-points, spin-polarised): 84 s on 16 vCPUs (AMD EPYC)."]}}